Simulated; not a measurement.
{"formula": "Li5SbO4", "space_group": "P2_1/m", "property": "spin–orbit splittings at the band edges", "method": {"name": "r²SCAN with spin–orbit coupling", "program": "dft", "known_error": "In our tests on 11 semiconductors with no atom heavier than tellurium, r²SCAN's split-off energies were typically 5% under the measured ones (in Carrier and Wei, arXiv:cond-mat/0403409), while its gaps are usually too narrow, and its spin splittings have had only one test against measurement (Sakano et al., arXiv:1205.3005)."}, "notes": ["The bands, and so the gap, were made self-consistent with spin–orbit coupling, with no atom moved.", "The crystal has an inversion, which with time reversal keeps every level twofold, so no band's spins are split.", "Coordinates of k are in the reciprocal axes of the conventional cell.", "The remaining notes are on the crystal's structure and ground state.", "The gap in r²SCAN is typically 20 to 30% too narrow, by our tests."], "values": {"r²SCAN_gap_without_the_coupling_eV": 3.35, "r²SCAN_gap_with_the_coupling_eV": 3.33, "valence_top_at": "zone-boundary point k = (0.5, 0, −0.5)", "conduction_bottom_at": "Γ", "valence_spin_splitting_meV": 0, "valence_spin_splitting_coefficient_α_eV_Å": 0, "conduction_spin_splitting_meV": 0, "conduction_spin_splitting_coefficient_α_eV_Å": 0}, "structure": {"cell": {"a": 5.016, "b": 5.92, "c": 7.692, "beta": 102.85}, "sites": [["Li", "2e", 0.171, 0.25, 0.2158], ["Li", "4f", 0.2601, 0.0118, 0.5347], ["Li", "4f", 0.3287, 0.5183, 0.8909], ["Sb", "2e", 0.8298, 0.25, 0.7837], ["O", "2e", 0.3918, 0.25, 0.0491], ["O", "2e", 0.5398, 0.25, 0.5602], ["O", "4f", 0.0176, 0.5025, 0.6993]], "relaxed_in": "r²SCAN", "starting_structure": "a calculated one from the Alexandria database"}, "ground_state": {"method": "r²SCAN", "program": "dft", "energy_above_hull_meV_per_atom": 72, "magnetic_order": "none"}, "notes_on_the_results": {"notes": ["Without the coupling, neither edge is a threefold level that lies clear of the other bands, so no split-off energy is given."]}, "run_times": {"this_property": ["r²SCAN+SOC single point with band energies (20 atoms, 40 k-points, with a search for the band edges over many further k-points): 12 s on 16 vCPUs (Intel Xeon)."]}}